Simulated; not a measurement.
{"material": "Pd(001) on InTaO₄(010) (wolframite structure)", "family": "metal films on oxides and halides", "design": {"metal": "Pd(001)", "substrate": "InTaO4(010)"}, "interface": "Pd(001) on InTaO₄(010) (wolframite structure)", "metal_structure": "fcc", "model": "A clean film on a clean face, at 0 K. It is strained to a common cell with at least six of its atoms to a layer, and never to a smaller one or a multiple of that, even where the two lattices match, so it usually meets the face at many different sites. The work of adhesion is the work to part them, or twice the metal's surface energy if that is less. The contact angle follows from it by the Young–Dupré equation.", "method": "r²SCAN+rVV10 with PAW at 450 eV, in the DFT code. The learned potential PET-MAD searched for the face's reconstruction and the film's placing, and DFT relaxed the lowest that it found, with the ceramic's lower half held and the film's outer layers rigid. There is no dipole correction. Each material's crystal and surface energy, and an insulator's band edges, were calculated once beforehand, and aren't among this design's timed runs.", "check_against_measurements": {"summary": "The work of adhesion was compared with published wetting, mostly read at second hand (Harding 1970, Ogino 1973, Li 1992, Gladkikh 2015, and others). Nearly all is of liquid drops, whose works were divided by 0.78, the median ratio of the liquids' measured tensions to the calculated surface energies. On 46 pairs, changes were 0.73 J/m² off, against 0.84 for predicting none, but changes of substrate alone were no better than predicting none, and Fe, Co and Ni on silica came out about 1 J/m² too low. So the least change is supported only for a change of metal. A single contact angle, fitted to all pairs, does better, at 0.60. Pairs that reacted in the laboratory were left out, though some are allowed here, such as Ti on MgO. The angle was not scored, and the height and the barrier are unchecked. Three pairs that were found later, on Y₂O₃ and BaTiO₃, were missed by 0.4 to 0.6 J/m², and leave those figures nearly as they are. Only 16 of the listed crystals were compared, so the rest are unchecked, as are films of Sb, Bi and compounds.", "properties": {"work of adhesion": {"bar": "missed, with an error in a change of 0.73 J/m² where at most 0.45 was allowed, and 73% of signs right where 80% were needed", "least_change_taken_as_resolved": "0.8 J/m²"}}, "failed": {"a work of adhesion's change between two substrates": "an error in a change of 0.68 J/m², against a bar of 0.45 and 0.60 for predicting no change"}}, "warnings": ["There is no Hubbard U, and no spin unless the metal is a magnet, so electrons that pass to the oxide's cations are poorly described."], "work_of_adhesion_J_per_m2": 1.43, "work_to_part_J_per_m2": 1.43, "work_to_part_before_sides_relax_J_per_m2": 1.72, "work_to_part_by_PET_MAD_J_per_m2": 0.99, "given_back_as_sides_relax_J_per_m2": {"film": 0.03, "ceramic": 0.26}, "contact_angle_degrees": 109, "metal_surface_energy_J_per_m2": 2.1, "ceramic_surface_energy_mean_of_both_faces_J_per_m2": 1.17, "first_layer_above_highest_ceramic_atom_angstrom": 1.97, "first_layer_to_nearest_ceramic_atom": {"Pd–O": {"least_angstrom": 2.13, "mean_angstrom": 2.47, "film_atoms": 10, "film_atoms_near_the_least": 6, "near_means_within_angstrom": 0.35}, "Pd–In": {"least_angstrom": 2.73, "mean_angstrom": 3.0, "film_atoms": 10, "film_atoms_near_the_least": 8, "near_means_within_angstrom": 0.35}, "Pd–Ta": {"least_angstrom": 3.44, "mean_angstrom": 3.74, "film_atoms": 10, "film_atoms_near_the_least": 6, "near_means_within_angstrom": 0.35}}, "in_the_top_angstrom_of_a_cell_of_the_bare_face": "2 O and 1 In", "area_angstrom2": 74.7, "film_principal_strains": [0.0544, -0.0645], "angle_as_laid_between_film_shortest_in_plane_bond_and_face_shortest_repeat_degrees": 0.0, "k_mesh": [5, 2, 1], "electron_barrier_with_HSE06_edges_eV": 2.32, "ceramic_HSE06_gap_on_its_mesh_eV": 5.46, "barrier_range_over_the_middle_atoms_eV": 0.12, "barrier_definition": "The bulk's HSE06 conduction edge, lined up on the electrostatic potential at the slab's middle atoms, less the slab's r²SCAN+rVV10 Fermi level. The range is the span of those atoms' line-ups. That span is between single sites of a thin, relaxed slab, and isn't the mean's error. In 173 test designs the innermost atoms alone moved the mean by at most about 0.25 eV.", "bulk_HSE06_and_r2SCAN_edges_seconds_on_16_CPUs": 35, "crystals": ["InTaO₄ is indexed in P2/c, with a = 4.831 Å, b = 5.777 Å, c = 5.155 Å, β = 91.3°, as DFT relaxed it. It started from the Crystallography Open Database's entry 4329321, which PET-MAD relaxed first."], "structure_relaxed_by_PET_MAD": {"cell_angstrom": [[-5.155, 0.0, 0.0], [0.328, -14.489, 0.0], [0.0, 0.0, 29.158]], "elements": ["O", "O", "O", "O", "O", "O", "In", "In", "In", "Ta", "Ta", "Ta", "O", "O", "O", "O", "O", "O", "O", "O", "O", "O", "O", "O", "Ta", "Ta", "Ta", "In", "In", "In", "O", "O", "O", "O", "O", "O", "O", "O", "O", "O", "O", "O", "In", "In", "In", "Ta", "Ta", "Ta", "O", "O", "O", "O", "O", "O", "O", "O", "O", "O", "O", "O", "Ta", "Ta", "Ta", "In", "In", "In", "O", "O", "O", "O", "O", "O", "Pd", "Pd", "Pd", "Pd", "Pd", "Pd", "Pd", "Pd", "Pd", "Pd", "Pd", "Pd", "Pd", "Pd", "Pd", "Pd", "Pd", "Pd", "Pd", "Pd", "Pd", "Pd", "Pd", "Pd", "Pd", "Pd", "Pd", "Pd", "Pd", "Pd", "Pd", "Pd", "Pd", "Pd", "Pd", "Pd", "Pd", "Pd", "Pd", "Pd"], "positions_angstrom": [[-2.074, -8.403, 5.5], [-2.184, -3.574, 5.5], [-1.965, -13.233, 5.5], [-0.171, -6.083, 5.501], [-0.28, -1.253, 5.501], [-0.061, -10.913, 5.501], [-3.645, -9.658, 6.025], [-3.754, -4.828, 6.025], [-3.535, -14.488, 6.025], [-1.123, -7.243, 6.626], [-1.232, -2.413, 6.626], [-1.013, -12.073, 6.626], [-4.694, -8.306, 7.151], [-4.803, -3.476, 7.151], [-4.584, -13.135, 7.151], [-2.707, -6.182, 7.151], [-2.816, -1.352, 7.151], [-2.598, -11.011, 7.151], [-0.166, -6.201, 8.292], [-0.276, -1.372, 8.292], [-0.057, -11.031, 8.292], [-2.081, -8.287, 8.292], [-2.19, -3.458, 8.292], [-1.972, -13.117, 8.292], [-3.701, -7.245, 8.741], [-3.811, -2.415, 8.741], [-3.592, -12.075, 8.741], [-1.07, -9.66, 9.555], [-1.179, -4.83, 9.555], [-1.289, -0.0, 9.555], [-2.951, -5.992, 9.925], [-3.06, -1.162, 9.925], [-2.841, -10.822, 9.925], [-4.453, -8.497, 9.925], [-4.562, -3.668, 9.925], [-4.344, -13.327, 9.925], [-1.865, -8.504, 11.313], [-1.986, -3.664, 11.296], [-1.768, -13.325, 11.3], [-0.371, -5.996, 11.302], [-0.482, -1.168, 11.297], [-0.274, -10.817, 11.312], [-3.647, -9.661, 11.619], [-3.754, -4.835, 11.624], [-3.868, 0.003, 11.623], [-1.102, -7.258, 12.498], [-1.234, -2.417, 12.486], [-1.037, -12.065, 12.498], [-4.61, -8.277, 12.906], [-4.756, -3.467, 12.916], [-4.552, -13.12, 12.904], [-2.743, -6.204, 12.905], [-2.87, -1.369, 12.915], [-2.684, -11.046, 12.908], [-0.16, -6.175, 14.098], [-0.276, -1.337, 14.086], [-0.114, -11.028, 14.135], [-2.024, -8.298, 14.133], [-2.193, -3.5, 14.082], [-1.98, -13.153, 14.094], [-3.661, -7.229, 14.479], [-3.811, -2.417, 14.481], [-3.631, -12.095, 14.477], [-1.069, -9.661, 15.471], [-1.155, -4.821, 15.341], [-0.982, -14.5, 15.344], [-2.905, -6.047, 15.722], [-2.905, -1.349, 15.752], [-2.796, -10.911, 15.693], [-4.49, -8.424, 15.689], [-4.708, -3.494, 15.753], [-4.385, -13.283, 15.719], [-4.816, -14.045, 17.727], [-4.976, -10.957, 17.727], [-4.877, -8.067, 17.732], [-5.017, -5.335, 17.789], [-4.766, -16.883, 17.696], [-7.4, -13.986, 17.791], [-7.543, -11.25, 17.735], [-7.444, -8.367, 17.726], [-7.601, -5.277, 17.726], [-7.336, -16.927, 17.696], [-6.041, -15.453, 19.692], [-6.174, -12.531, 19.719], [-6.212, -9.663, 19.745], [-6.247, -6.794, 19.717], [-6.386, -3.874, 19.69], [-3.475, -15.472, 19.745], [-3.605, -12.557, 19.758], [-3.634, -9.661, 19.746], [-3.66, -6.765, 19.757], [-3.796, -3.849, 19.746], [-4.825, -14.009, 21.712], [-4.89, -11.111, 21.712], [-4.956, -8.213, 21.712], [-5.022, -5.315, 21.712], [-4.759, -16.906, 21.712], [-7.402, -14.009, 21.712], [-7.468, -11.111, 21.712], [-7.534, -8.213, 21.712], [-7.599, -5.315, 21.712], [-7.336, -16.906, 21.712], [-6.081, -15.458, 23.658], [-6.146, -12.56, 23.658], [-6.212, -9.662, 23.658], [-6.278, -6.764, 23.658], [-6.343, -3.866, 23.658], [-3.503, -15.458, 23.658], [-3.569, -12.56, 23.658], [-3.635, -9.662, 23.658], [-3.7, -6.764, 23.658], [-3.766, -3.866, 23.658]]}, "structure_relaxed_by_DFT": {"cell_angstrom": [[-5.155, 0.0, 0.0], [0.328, -14.489, 0.0], [0.0, 0.0, 29.158]], "elements": ["O", "O", "O", "O", "O", "O", "In", "In", "In", "Ta", "Ta", "Ta", "O", "O", "O", "O", "O", "O", "O", "O", "O", "O", "O", "O", "Ta", "Ta", "Ta", "In", "In", "In", "O", "O", "O", "O", "O", "O", "O", "O", "O", "O", "O", "O", "In", "In", "In", "Ta", "Ta", "Ta", "O", "O", "O", "O", "O", "O", "O", "O", "O", "O", "O", "O", "Ta", "Ta", "Ta", "In", "In", "In", "O", "O", "O", "O", "O", "O", "Pd", "Pd", "Pd", "Pd", "Pd", "Pd", "Pd", "Pd", "Pd", "Pd", "Pd", "Pd", "Pd", "Pd", "Pd", "Pd", "Pd", "Pd", "Pd", "Pd", "Pd", "Pd", "Pd", "Pd", "Pd", "Pd", "Pd", "Pd", "Pd", "Pd", "Pd", "Pd", "Pd", "Pd", "Pd", "Pd", "Pd", "Pd", "Pd", "Pd"], "positions_angstrom": [[-2.074, -8.403, 5.5], [-2.184, -3.574, 5.5], [-1.965, -13.233, 5.5], [-0.171, -6.083, 5.501], [-0.28, -1.253, 5.501], [-0.061, -10.913, 5.501], [-3.645, -9.658, 6.025], [-3.754, -4.828, 6.025], [-3.535, -14.488, 6.025], [-1.123, -7.243, 6.626], [-1.232, -2.413, 6.626], [-1.013, -12.073, 6.626], [-4.694, -8.306, 7.151], [-4.803, -3.476, 7.151], [-4.584, -13.135, 7.151], [-2.707, -6.182, 7.151], [-2.816, -1.352, 7.151], [-2.598, -11.011, 7.151], [-0.166, -6.201, 8.292], [-0.276, -1.372, 8.292], [-0.057, -11.031, 8.292], [-2.081, -8.287, 8.292], [-2.19, -3.458, 8.292], [-1.972, -13.117, 8.292], [-3.701, -7.245, 8.741], [-3.811, -2.415, 8.741], [-3.592, -12.075, 8.741], [-1.07, -9.66, 9.555], [-1.179, -4.83, 9.555], [-1.289, -0.0, 9.555], [-2.951, -5.992, 9.925], [-3.06, -1.162, 9.925], [-2.841, -10.822, 9.925], [-4.453, -8.497, 9.925], [-4.562, -3.668, 9.925], [-4.344, -13.327, 9.925], [-1.865, -8.498, 11.29], [-1.985, -3.658, 11.283], [-1.772, -13.323, 11.28], [-0.367, -5.996, 11.28], [-0.482, -1.172, 11.284], [-0.274, -10.822, 11.29], [-3.647, -9.66, 11.624], [-3.754, -4.832, 11.636], [-3.868, 0.002, 11.636], [-1.098, -7.256, 12.489], [-1.233, -2.415, 12.488], [-1.04, -12.064, 12.489], [-4.611, -8.274, 12.885], [-4.758, -3.462, 12.909], [-4.562, -13.119, 12.888], [-2.731, -6.201, 12.888], [-2.863, -1.368, 12.909], [-2.682, -11.046, 12.885], [-0.152, -6.168, 14.069], [-0.275, -1.332, 14.075], [-0.121, -11.023, 14.108], [-2.016, -8.297, 14.108], [-2.19, -3.499, 14.075], [-1.985, -13.152, 14.068], [-3.659, -7.229, 14.468], [-3.81, -2.415, 14.488], [-3.633, -12.09, 14.468], [-1.069, -9.66, 15.48], [-1.149, -4.828, 15.358], [-0.987, -14.491, 15.357], [-2.914, -6.042, 15.705], [-2.923, -1.331, 15.743], [-2.828, -10.882, 15.65], [-4.462, -8.442, 15.647], [-4.695, -3.501, 15.742], [-4.377, -13.28, 15.704], [-4.812, -14.049, 17.704], [-4.925, -10.999, 17.705], [-4.927, -8.127, 17.703], [-5.034, -5.374, 17.774], [-4.77, -16.857, 17.677], [-7.401, -13.953, 17.775], [-7.492, -11.199, 17.703], [-7.495, -8.326, 17.704], [-7.623, -5.275, 17.705], [-7.338, -16.958, 17.677], [-6.061, -15.461, 19.649], [-6.157, -12.527, 19.674], [-6.213, -9.664, 19.694], [-6.275, -6.798, 19.674], [-6.373, -3.866, 19.648], [-3.491, -15.473, 19.692], [-3.59, -12.549, 19.707], [-3.636, -9.662, 19.695], [-3.687, -6.775, 19.707], [-3.788, -3.852, 19.693], [-4.829, -14.009, 21.632], [-4.895, -11.112, 21.632], [-4.96, -8.214, 21.632], [-5.026, -5.316, 21.632], [-4.763, -16.907, 21.632], [-7.406, -14.009, 21.632], [-7.472, -11.112, 21.632], [-7.538, -8.214, 21.632], [-7.604, -5.316, 21.632], [-7.341, -16.907, 21.632], [-6.085, -15.458, 23.578], [-6.151, -12.56, 23.578], [-6.216, -9.663, 23.578], [-6.282, -6.765, 23.578], [-6.348, -3.867, 23.578], [-3.508, -15.458, 23.578], [-3.573, -12.56, 23.578], [-3.639, -9.663, 23.578], [-3.705, -6.765, 23.578], [-3.77, -3.867, 23.578]]}, "run_times": ["search of a film's placings with PET-MAD (112 atoms): 109 s on 16 vCPUs (Intel Xeon).", "r²SCAN+rVV10 relaxation of a slab, 5 runs (40 to 112 atoms): 45 to 242 s each on 16 vCPUs (AMD EPYC, Intel Xeon).", "r²SCAN+rVV10 levels of a slab (112 atoms): 89 s on 16 vCPUs (Intel Xeon)."]}